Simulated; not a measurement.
{"property": "core-level binding energies and their shifts (XPS)", "surface": "bare Ge(100), with buckled dimers (p(2×2))", "species": "Si2Cl6 (hexachlorodisilane), after a reaction on the surface. It is split into Cl5Si2 (bonded to the surface's Ge) and Cl (bonded to the surface's Ge). Within the adsorbate 1 Si–Cl bond opened.", "structure_from": "r²SCAN+rVV10 in our DFT code relaxed it, after a search with a learned potential. That search was for the whole adsorbate and met this product on the way, so other products may lie lower, and the barrier to it wasn't calculated. In that functional it lies at -1.98 eV from the clean slab and the free adsorbate.", "series": ["Core levels of the products of the adsorption of Si2Cl6 on the bare (100) faces of group IV, changing the crystal", "Core levels of the products of the adsorption of Si2Cl6 on Ge(100), changing how the surface is ended"], "slab": "The slab was cut from the bulk crystal, with 7 atomic layers and an H-capped back. The lowest 2 layers and their H are held. Here its cell has 56 Ge, 16 H, 2 Si and 6 Cl in all, on 1.28 nm², which makes 0.78 of the added species per nm². The p(2×2) buckling stands in for the real face's closely related c(4×2).", "definition": "A binding energy is the energy that takes one electron out of that atom's core shell, with the other electrons relaxed and the nuclei held, as in the main line of an X-ray photoelectron spectrum (XPS). It counts from the clean face's vacuum level, with the substrate's own lines held where they are on the clean face, as spectra are aligned in practice. A measured spectrum counts from the sample's Fermi level, and so lies several eV lower, so it's the distances between the lines here, the substrate's included, that compare with one. A shift is this line less the other, so that a positive one is a higher binding energy. Its initial-state part is the change in the depth of the shell's Kohn–Sham level without a hole, and its final-state part is the rest, which is negative where the hole is better screened. Satellites, multiplets and vibrations are left out.", "method": "Plane-wave PAW DFT in VASP 6.6.1, in r²SCAN, HSE06 and PBEsol, all on that one structure, with a cutoff of 450 eV, real-space projectors, Gaussian smearing of 0.05 eV, a shifted 2×2 mesh, and the Coulomb kernel cut off across the vacuum. The PAW files are Ge_d, H, Si_GW and Cl_GW. Each energy is the difference of two self-consistent total energies, with and without the hole (ΔSCF). The hole is spherical and has no spin, and the rest of the core is frozen. The runs have no spin. The electron leaves the slab. Our own classical correction turns the thin slab, with a hole in every cell, into a thick solid with one hole. It treats the hole as a charge in a layered dielectric (after Komsa and Pasquarello, Phys. Rev. Lett. 110, 095505, 2013), whose permittivity is the slab's own answer to a field in r²SCAN. With a hole the bands' fillings are held, with few or no empty bands, so VASP's warnings of too few bands and of their order are expected. The energy is minimised until a step gains under 3 meV, or for at most 16 steps (twice, if those still gain over 30), in PBEsol from the ground state's orbitals, and then in each other functional from the last one's. That aims at the state which grows out of the ground state, though where the hole pulls an empty level down, electrons can drift into it. Ge's 3d shell is in the valence, so a hole in its 3p shell stands in for one in 3d. HSE06 took one point of that mesh, plus r²SCAN's change from there to the whole mesh. Charges are Bader's, from critic2, and count the hole's own. They're only a rough guide to a shift, since a hole makes its atom's basin swell, and the border between two atoms of one element moves easily. So a species' gain of Bader electrons overstates what the hole draws from the slab, most of all where its atom is bonded to the surface. A bond here is a distance within about 0.4 Å of the sum of two covalent radii.", "scale": "The calculation gives only differences, so each functional is made to match one measured line of each element, which no shift depends on: Si 2p3/2 at 107.1 eV in SiH4 gas (our estimate from the 107.3 eV that Ozaki et al., 2016 give for Si 2p, which we take for the doublet's centre); Cl 2p3/2 at 207.39 eV in HCl gas (as given by Beach, 1985); Ge 3d5/2 at 36.85 eV in GeH4 gas (our estimate from the unresolved doublet's 36.9 eV in Perry and Jolly, 1973, on a later calibration).", "known_errors": "Our lab check was on bare and ended faces of Si, Ge, diamond and SiC, small organic molecules on Si and Ge, and bare III–V faces. r²SCAN missed 31 measured shifts between two lines of one element in one sample by 0.12 eV on average, or 25% of their mean size (HSE06 by 0.12 eV and PBEsol by 0.14 eV), and by 0.6 at most, and had the right sign in 24 of the 25 of 0.2 eV or more. It missed 6 distances between lines of unlike elements by 0.17 eV on average, or 0.06% (HSE06 by 0.16 eV and PBEsol by 0.24 eV), and by 0.3 at most. In a change of those from one species or surface to another it missed by 0.23 eV, or 25% of the changes' mean size. That met our own marks. It had no case like this one, with such a species on this sort of substrate, so these values' errors may be larger. On the molecules by which we chose the PAW files, r²SCAN's shifts differed on average from those of all-electron PySCF, whose whole core relaxes, by 0.18 eV for Si (7%; 6 molecules; 0.11 eV in the final-state part alone), 0.09 eV for Cl (3%; 7 molecules; 0.03 eV in the final-state part alone) and 0.04 eV for Ge (1%; 5 molecules; 0.10 eV in the final-state part alone). In tests on a few insulators and semiconductors, a line moved by 0.03 eV on average and 0.16 at most with the holes twice as far apart, at the same coverage (21 holes, in PBEsol); by 0.03 eV on average and 0.10 at most with a thicker slab (9 holes, in PBEsol); by 0.01 eV on average and 0.08 at most with a finer k-mesh (15 holes, in PBEsol); by 0.03 eV on average and 0.13 at most with a cutoff of 600 eV and exact projectors (9 holes, in r²SCAN). No shift of a surface species from a free molecule was checked against measurements, and such a one also has the error of the face's vacuum level. The lines are for this coverage, and include the field of the species in the other cells. In three PBEsol tests outside metals, a quarter of the coverage moved a line by 0.14 to 0.37 eV, or 14 to 27% of the species' change to the vacuum level. A line also depends on its structure: bonds 0.02 Å shorter moved one molecule's Hf 4f by 0.22 eV.", "substrate": {"about": "Its own lines are of a hole on one atom near the clean slab's middle, which is only 4 Å under its outermost atoms, moved by their initial-state shifts to the mean of that element's atoms there.", "binding_energy_eV": {"Ge 3d5/2": {"r²SCAN": 33.8, "HSE06": 33.82, "PBEsol": 33.82}}, "standard_deviation_of_those_atoms'_levels_in_r²SCAN_eV": {"Ge": 0.07}, "electronic_permittivity_in_the_slab's_middle_in_r²SCAN": 15.0, "change_of_the_vacuum_level_from_the_clean_face's_in_r²SCAN_eV": 0.22}, "lines": [{"line": "Si 2p3/2", "atom": "Si1", "which_is": "Si in Cl5Si2, bonded to 2 Cl and Si, and to Ge of the surface", "atoms_like_it_with_itself": 1, "bond_lengths_ang": {"Cl": [2.05, 2.07], "Si": [2.35], "surface Ge": [2.36]}, "height_over_the_clean_face's_outermost_heavy_atom_ang": 1.7, "binding_energy_eV": {"r²SCAN": 106.41, "HSE06": 106.5, "PBEsol": 106.29}, "shifts": [{"from": "free Si2Cl6's Si bonded to 3 Cl and Si", "eV": {"r²SCAN": -2.77, "HSE06": -2.8, "PBEsol": -2.76}, "initial-state_part_in_r²SCAN_eV": -0.74, "final-state_part_in_r²SCAN_eV": -2.03}], "in_r²SCAN": {"bader_charge_without_and_with_the_hole_e": [1.55, 0.58], "species'_gain_of_bader_electrons_with_the_hole": 0.65, "correction_for_the_hole's_images_already_included_eV": 2.68}}, {"line": "Cl 2p3/2", "atom": "Cl2", "which_is": "Cl, bonded to Ge of the surface", "atoms_like_it_with_itself": 1, "bond_lengths_ang": {"surface Ge": [2.2]}, "height_over_the_clean_face's_outermost_heavy_atom_ang": 1.5, "binding_energy_eV": {"r²SCAN": 203.11, "HSE06": 203.06, "PBEsol": 203.07}, "shifts": [{"from": "free Si2Cl6's Cl bonded to Si", "eV": {"r²SCAN": -3.35, "HSE06": -3.41, "PBEsol": -3.35}, "initial-state_part_in_r²SCAN_eV": -1.19, "final-state_part_in_r²SCAN_eV": -2.16}], "in_r²SCAN": {"bader_charge_without_and_with_the_hole_e": [-0.57, 0.06], "species'_gain_of_bader_electrons_with_the_hole": 0.27, "correction_for_the_hole's_images_already_included_eV": 2.55}}, {"line": "Si 2p3/2", "atom": "Si3", "which_is": "Si in Cl5Si2, bonded to 3 Cl and Si", "atoms_like_it_with_itself": 1, "bond_lengths_ang": {"Cl": [2.03, 2.03, 2.08], "Si": [2.35]}, "height_over_the_clean_face's_outermost_heavy_atom_ang": 2.9, "binding_energy_eV": {"r²SCAN": 107.58, "HSE06": 107.67, "PBEsol": 107.36}, "shifts": [{"from": "free Si2Cl6's Si bonded to 3 Cl and Si", "eV": {"r²SCAN": -1.61, "HSE06": -1.62, "PBEsol": -1.69}, "initial-state_part_in_r²SCAN_eV": -0.05, "final-state_part_in_r²SCAN_eV": -1.56}], "in_r²SCAN": {"bader_charge_without_and_with_the_hole_e": [2.07, 1.34], "species'_gain_of_bader_electrons_with_the_hole": 0.36, "correction_for_the_hole's_images_already_included_eV": 2.88}}, {"line": "Cl 2p3/2", "atom": "Cl4", "which_is": "Cl in Cl5Si2, bonded to Si", "atoms_like_it_with_itself": 4, "bond_lengths_ang": {"Si": [2.07]}, "height_over_the_clean_face's_outermost_heavy_atom_ang": 1.4, "binding_energy_eV": {"r²SCAN": 204.51, "HSE06": 204.47, "PBEsol": 204.38}, "shifts": [{"from": "free Si2Cl6's Cl bonded to Si", "eV": {"r²SCAN": -1.95, "HSE06": -1.99, "PBEsol": -2.04}, "initial-state_part_in_r²SCAN_eV": -0.15, "final-state_part_in_r²SCAN_eV": -1.8}], "in_r²SCAN": {"bader_charge_without_and_with_the_hole_e": [-0.76, -0.04], "species'_gain_of_bader_electrons_with_the_hole": 0.31, "range_of_the_like_atoms'_initial-state_shifts_from_this_one_eV": [-0.09, 0.06], "correction_for_the_hole's_images_already_included_eV": 2.68}}, {"line": "Cl 2p3/2", "atom": "Cl5", "which_is": "Cl in Cl5Si2, bonded to Si", "atoms_like_it_with_itself": 1, "bond_lengths_ang": {"Si": [2.08]}, "height_over_the_clean_face's_outermost_heavy_atom_ang": 1.7, "binding_energy_eV": {"r²SCAN": 204.91, "HSE06": 204.9, "PBEsol": 204.79}, "shifts": [{"from": "free Si2Cl6's Cl bonded to Si", "eV": {"r²SCAN": -1.55, "HSE06": -1.57, "PBEsol": -1.63}, "initial-state_part_in_r²SCAN_eV": 0.27, "final-state_part_in_r²SCAN_eV": -1.82}], "in_r²SCAN": {"bader_charge_without_and_with_the_hole_e": [-0.73, -0.03], "species'_gain_of_bader_electrons_with_the_hole": 0.21, "correction_for_the_hole's_images_already_included_eV": 2.77}}, {"line": "Ge 3d5/2", "atom": "Ge6", "which_is": "surface Ge bonded to 3 Ge, and to Si of the species", "atoms_like_it_with_itself": 1, "bond_lengths_ang": {"Ge": [2.45, 2.46, 2.52], "species Si": [2.36]}, "height_over_the_clean_face's_outermost_heavy_atom_ang": -0.5, "binding_energy_eV": {"r²SCAN": 33.95, "HSE06": 34.02, "PBEsol": 33.95}, "shifts": [{"from": "the substrate's own line", "eV": {"r²SCAN": 0.15, "HSE06": 0.2, "PBEsol": 0.13}, "initial-state_part_in_r²SCAN_eV": 0.07, "final-state_part_in_r²SCAN_eV": 0.08}], "in_r²SCAN": {"bader_charge_without_and_with_the_hole_e": [-0.08, -0.56], "correction_for_the_hole's_images_already_included_eV": 2.43}}, {"line": "Ge 3d5/2", "atom": "Ge7", "which_is": "surface Ge bonded to 3 Ge, and to Cl of the species", "atoms_like_it_with_itself": 1, "bond_lengths_ang": {"Ge": [2.46, 2.46, 2.52], "species Cl": [2.2]}, "height_over_the_clean_face's_outermost_heavy_atom_ang": -0.5, "binding_energy_eV": {"r²SCAN": 34.32, "HSE06": 34.38, "PBEsol": 34.28}, "shifts": [{"from": "the substrate's own line", "eV": {"r²SCAN": 0.52, "HSE06": 0.56, "PBEsol": 0.46}, "initial-state_part_in_r²SCAN_eV": 0.32, "final-state_part_in_r²SCAN_eV": 0.2}], "in_r²SCAN": {"bader_charge_without_and_with_the_hole_e": [0.45, 0.19], "correction_for_the_hole's_images_already_included_eV": 2.39}}], "agreement_of_the_functionals": {"shifts_whose_sign_they_agree_on": 7, "shifts_whose_sign_they_disagree_on": 0, "their_mean_span": "0.07 eV, or 4% of the shifts' mean size"}, "clean_face's_top_atoms'_binding_energies_in_r²SCAN_eV": ["Ge bonded to 3 Ge, 0.0 Å deep: 33.29", "Ge bonded to 4 Ge, 1.6 Å deep: 33.65", "Ge bonded to 3 Ge, 0.8 Å deep: 33.86"], "structure": {"about": "In Å, with z along the outward normal. The atoms with lines are numbered, and the rest of the species and the slab's nearest atoms follow.", "cell_ang": [[11.313, 0.0, 0.0], [0.0, 11.313, 0.0], [0.0, 0.0, 25.0]], "atoms": ["Si1 0.00 0.00 0.00", "Cl2 3.07 -2.93 -0.12", "Si3 -1.25 -1.57 1.22", "Cl4 -1.31 1.59 -0.24", "Cl5 -2.86 -2.20 0.07", "Ge6 0.75 -0.69 -2.13", "Ge7 2.55 -2.45 -2.20", "Cl 1.55 0.61 1.19", "Cl -2.02 -0.72 2.90", "Cl -0.15 -3.20 1.69", "Ge -1.16 -1.57 -3.39", "Ge 1.41 -4.36 -3.28", "Ge 4.44 -1.33 -3.28", "Ge 1.65 1.27 -3.34", "Ge -1.96 -3.65 -2.39", "Ge -3.35 3.45 -2.48"]}, "run_times": ["the ground state of a slab in VASP, in PBEsol and then r²SCAN, with its answer to a field (80 atoms): 1,146 s on 16 vCPUs (Intel Xeon).", "the ground state of a slab in VASP, in PBEsol and then r²SCAN and then HSE06 (80 atoms): 3,128 s on 16 vCPUs (AMD EPYC).", "a core hole of a slab in VASP, in PBEsol and then r²SCAN, 7 runs (80 atoms): 448 to 1,092 s each on 16 vCPUs (AMD EPYC).", "a core hole of a slab in VASP, in PBEsol and then r²SCAN and then HSE06, 7 runs (80 atoms): 1,357 to 2,162 s each on 16 vCPUs (AMD EPYC, Intel Xeon)."]}